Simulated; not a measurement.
{"formula": "K4CuSi2O7", "space_group": "P-1", "property": "magnetic ground state among collinear orders", "method": {"name": "r²SCAN+U (U = 3 eV on Cu)", "program": "dft", "known_error": "It can choose the wrong order, or give one to a crystal that really has none, and on three antiferromagnets of divalent Cu in our tests, r²SCAN with a U made the strongest coupling 1.3 to 1.9 times the measured one. Its competing phases and elements may have used any of our builds. Put on one zero, their energies agreed within 0.13 meV per atom in nine of ten, but about one magnetic run in fifty ended in another state."}, "notes": ["The moments are spins alone, and a site's is that within a sphere whose radius is about 0.4 of its atom's shortest bond.", "A label such as O2 counts that element's sites, in the structure's order.", "In our tests on ten oxides and oxychlorides of divalent Cu, the gap in r²SCAN with a U missed measured ones by 0.4 eV on average, and was from 1.0 too narrow to 0.4 too wide."], "caution": "Some of these results are doubtful; see the notes after them.", "values": {"magnetic_order": "antiferromagnetic", "kind_of_order_is_decided_in_this_method": true, "net_moment_μB_per_formula_unit": 0.0, "site_moments_μB": {"Cu": [0.63, -0.63], "O2": [0.08, -0.08], "O4": [0.08, -0.08]}, "list_of_orders": [{"order": "the ground state's order (spins opposed in none of the Cu–Cu pairs at 6.06 Å, none at 6.78 Å and all at 6.86 Å)", "energy_meV_per_magnetic_atom": -0.9}, {"order": "spins opposed in none of the Cu–Cu pairs at 6.06 Å, all at 6.78 Å and none at 6.86 Å", "energy_meV_per_magnetic_atom": -0.9}, {"order": "spins opposed in all of the Cu–Cu pairs at 6.06 Å, all at 6.78 Å and none at 6.86 Å", "energy_meV_per_magnetic_atom": -0.8}, {"order": "spins opposed in all of the Cu–Cu pairs at 6.06 Å, none at 6.78 Å and all at 6.86 Å", "energy_meV_per_magnetic_atom": -0.8}, {"order": "parallel spins", "energy_meV_per_magnetic_atom": 0}]}, "structure": {"cell": {"a": 6.057, "b": 6.778, "c": 6.861, "alpha": 113.73, "beta": 99.8, "gamma": 106.52}, "sites": [["K", "2i", 0.1867, 0.4304, 0.7844], ["K", "2i", 0.4289, 0.9528, 0.7194], ["Cu", "1a", 0, 0, 0], ["Si", "2i", 0.2787, 0.4264, 0.2745], ["O", "1h", 0.5, 0.5, 0.5], ["O", "2i", 0.0189, 0.2641, 0.2745], ["O", "2i", 0.2858, 0.658, 0.2624], ["O", "2i", 0.3176, 0.2328, 0.0571]], "relaxed_in": "r²SCAN+U (U = 3 eV on Cu)", "starting_structure": "a calculated one from the Open Quantum Materials Database"}, "ground_state": {"method": "r²SCAN+U", "program": "dft", "energy_above_hull_meV_per_atom": 10}, "notes_on_the_results": {"notes": ["By their coarse meshes of k-points, the list's energies can be several meV off.", "The lowest orders that were compared lie within 1 meV per magnetic atom of each other, so in this method the crystal would order only below about 10 K, if at all, unless other pairs of spins couple more strongly.", "Spins are parallel out to 6.78 Å, and opposed in all of the Cu–Cu pairs at 6.86 Å and in all at 7.40 Å. The spins form alternating (001) layers, 5.9 Å apart. With its spins parallel, the net moment is 1.00 μB per formula unit, which counts the spin outside the spheres too.", "This is the lowest state found from nine collinear starts. The list's distances and energies, per Cu, are from rougher runs with fewer k-points, on the structure relaxed from parallel spins. With the full k-points, and relaxed only where that promised a gain, this state lies 0.9 meV per Cu below parallel spins. Relaxing this order promised next to no gain, so its structure is the one to which the parallel start relaxed. The list leaves out further states, from −0.2 up.", "The electrons with a U may settle in several states, and this is the lowest that a search found in this cell."]}}